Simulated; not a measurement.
{"material": "amorphous Hf₇₉Al₁₅La₆ oxide", "family": "amorphous high-κ oxides", "design": {"base": "Hf", "second": "Al", "second_percent": 15, "third": "La", "third_percent": 6, "fourth": null, "fourth_percent": 0, "nitrogen": 0}, "nominal_atomic_percent": {"Al": 5.18, "Hf": 27.29, "La": 2.07, "O": 65.46}, "method": "One cell of this glass, which learned potentials quenched from the melt and DFT then relaxed. One cell's values scatter about the glass's. Springs kept the hot anions from pairing. So fast a quench leaves more disorder than a real glass has, and the composition may really crystallise or unmix. VASP then calculated the cells in r²SCAN+rVV10 at one k-point, without spin. A cell counts as relaxed if no force is over 0.15 eV/Å. A learned potential proposes how the ions follow a strain or a field, and directions in which it slides are pinned. That can leave one cell's modulus a fifth too high. The moduli are Voigt's averages, an upper bound. Neighbours are counted within 1.32 times the cation's usual distance to its three nearest anions, and their means are over the cations. The mean bond length averages each kind of bond's median. The formation energy is from the elements' crystals and molecules, whose runs had their own cutoff and k-meshes, with no correction. The electrons' responses are plain r²SCAN's. The spectrum is of independent electrons on a finer mesh, with the empty bands raised by HSE06's shift. Tauc's line is fitted where α is 30,000 to 200,000 per cm, and no gap is given where it ends well below the cells' lowest transitions. The index is at 633 nm, from ε∞ in a finite field, with that spectrum's dispersion.", "check_against_measurements": {"summary": "Against measurements on dense films and bulk glasses of oxides and oxynitrides, this method's mean error, and its root-mean-square error in a change, were: density 1% low and 5% (45 cases); Young's modulus 18% low and 21% (29 cases); index 1% high and 3% (34 cases); dielectric constant κ 3% low and 37% (76 cases); Tauc gap 13% low and 23% (31 cases, and 1 with no value). Over amorphous materials of all sorts, they were 1% high and 2% for 50 bond lengths, and 1% high and 13% for 53 coordination numbers. No formation energy or thermal conductivity was compared.", "properties": {"density": {"bar": "met", "least_change_taken_as_resolved": "12%"}, "Young's modulus": {"bar": "missed, with an error in a change of 21% (23% among films), against a bar of 11% and 64% for predicting no change", "least_change_taken_as_resolved": "26%"}, "refractive index": {"bar": "missed, with an error in a change of 4.1% among films, against a bar of 3.5% and 19% for predicting no change", "least_change_taken_as_resolved": "7%"}, "dielectric constant κ": {"bar": "missed, with an error in a change of 37% (45% among films), against a bar of 15% and 90% for predicting no change", "least_change_taken_as_resolved": "57%"}, "Tauc gap": {"bar": "missed, with an error in a change of 23%, against a bar of 9% and 39% for predicting no change", "least_change_taken_as_resolved": "26%"}, "mean bond length": {"bar": "missed, with an error in a change of 2.7% among films, against a bar of 2% and 22% for predicting no change", "least_change_taken_as_resolved": "4%"}, "mean coordination number": {"bar": "missed, with an error in a change of 13% (15% among films), against a bar of 10% and 69% for predicting no change", "least_change_taken_as_resolved": "17%"}}}, "atoms_in_the_cell": {"Al": 5, "Hf": 27, "La": 3, "O": 66}, "density_g_per_cm3": 8.325, "youngs_modulus_gpa": 133.641, "mean_coordination": 6.143, "mean_bond_length_angstrom": 2.125, "formation_energy_ev_per_atom": -3.653, "static_dielectric_constant": 18.115, "refractive_index": 2.023, "tauc_gap_ev": 5.468, "bulk_modulus_gpa": 105.473, "shear_modulus_gpa": 51.846, "electronic_dielectric_constant": 3.982, "hse06_gap_between_levels_at_gamma_ev": 5.353, "failures": [], "structure_from_the_learned_potential": {"cubic_cell_side_angstrom": 10.884, "positions_angstrom": {"Al": [[4.204, 0.626, 0.177], [9.887, 4.06, 5.863], [2.839, 2.9, 10.439], [10.749, 1.27, 6.022], [7.016, 8.986, 7.182]], "Hf": [[6.83, 8.175, 10.033], [7.584, 4.907, 10.461], [2.864, 1.479, 2.901], [5.751, 10.68, 3.204], [10.488, 4.126, 1.576], [2.261, 6.02, 0.998], [7.907, 0.808, 6.347], [6.353, 3.831, 7.424], [5.389, 0.226, 8.414], [1.182, 9.029, 6.148], [4.534, 1.603, 5.647], [5.538, 6.906, 2.171], [9.71, 7.081, 7.162], [9.843, 10.214, 3.133], [10.595, 6.866, 3.974], [9.503, 10.038, 8.906], [7.805, 0.811, 0.35], [6.201, 4.955, 4.555], [4.198, 5.838, 9.083], [0.563, 0.586, 0.646], [5.677, 3.183, 1.478], [7.479, 8.288, 4.338], [1.618, 8.683, 9.94], [4.28, 8.401, 6.692], [2.147, 0.612, 8.211], [9.781, 7.77, 0.843], [8.156, 2.083, 3.506]], "La": [[2.453, 4.743, 4.392], [2.532, 8.956, 2.851], [10.204, 3.064, 8.978]], "O": [[2.762, 2.392, 4.729], [6.785, 3.575, 3.23], [10.757, 4.985, 4.628], [10.373, 9.136, 7.263], [7.924, 9.733, 5.808], [5.549, 8.672, 3.42], [9.148, 0.939, 1.947], [4.219, 0.041, 1.834], [8.957, 7.21, 5.37], [9.224, 8.211, 2.947], [2.416, 9.177, 7.873], [2.901, 4.661, 10.473], [1.608, 6.802, 3.308], [9.582, 4.664, 10.691], [10.097, 6.101, 2.075], [6.483, 1.11, 4.712], [5.974, 5.14, 1.037], [7.733, 10.095, 3.278], [9.506, 3.344, 3.012], [6.14, 7.948, 5.985], [2.955, 7.171, 10.024], [9.376, 0.954, 10.029], [9.581, 0.804, 4.71], [6.581, 1.304, 2.064], [7.426, 2.919, 0.314], [8.247, 9.589, 10.608], [0.604, 7.108, 6.109], [8.163, 8.054, 8.203], [3.996, 3.068, 2.522], [8.404, 2.937, 5.599], [3.82, 1.43, 7.475], [9.649, 0.914, 7.409], [6.942, 5.335, 6.318], [0.879, 7.32, 0.581], [4.558, 2.409, 10.765], [0.144, 2.56, 0.402], [5.584, 8.902, 8.477], [10.456, 8.297, 9.695], [7.827, 3.909, 8.763], [4.551, 5.738, 3.789], [5.12, 3.533, 5.625], [1.798, 2.37, 9.084], [4.761, 4.051, 8.494], [0.675, 10.668, 9.472], [3.623, 10.855, 9.515], [5.136, 10.379, 6.524], [1.269, 0.274, 6.362], [6.132, 6.247, 9.469], [2.469, 1.519, 0.704], [5.837, 8.275, 0.782], [0.384, 9.134, 4.229], [1.561, 4.415, 2.061], [1.03, 0.526, 2.709], [10.444, 9.701, 1.272], [6.345, 1.773, 7.313], [7.088, 6.476, 3.448], [3.97, 0.269, 4.176], [5.973, 0.26, 10.44], [2.991, 8.653, 5.232], [2.047, 9.779, 0.606], [3.617, 7.156, 1.756], [7.49, 10.57, 8.113], [9.817, 5.099, 7.342], [8.16, 6.868, 0.055], [0.206, 2.907, 6.41], [3.848, 6.569, 7.315]]}}, "structure_relaxed_by_dft": {"cubic_cell_side_angstrom": 10.863, "positions_angstrom": {"Al": [[4.169, 0.602, 0.184], [9.849, 4.063, 5.856], [2.827, 2.896, 10.439], [10.732, 1.275, 6.0], [6.979, 8.985, 7.157]], "Hf": [[6.817, 8.162, 10.002], [7.568, 4.897, 10.439], [2.83, 1.493, 2.898], [5.732, 10.662, 3.204], [10.478, 4.108, 1.601], [2.225, 6.016, 1.069], [7.883, 0.822, 6.339], [6.324, 3.836, 7.405], [5.367, 0.238, 8.411], [1.188, 9.013, 6.125], [4.521, 1.604, 5.63], [5.529, 6.891, 2.165], [9.701, 7.083, 7.157], [9.85, 10.196, 3.113], [10.581, 6.874, 3.953], [9.486, 10.021, 8.863], [7.798, 0.79, 0.344], [6.201, 4.94, 4.531], [4.164, 5.811, 9.099], [0.544, 0.586, 0.631], [5.682, 3.163, 1.472], [7.473, 8.281, 4.33], [1.626, 8.67, 9.922], [4.274, 8.369, 6.689], [2.13, 0.609, 8.187], [9.767, 7.766, 0.812], [8.143, 2.042, 3.491]], "La": [[2.445, 4.761, 4.498], [2.575, 8.954, 2.851], [10.193, 3.084, 8.972]], "O": [[2.732, 2.403, 4.727], [6.803, 3.559, 3.211], [10.707, 4.998, 4.627], [10.345, 9.136, 7.215], [7.885, 9.726, 5.791], [5.533, 8.655, 3.415], [9.154, 0.927, 1.917], [4.196, 0.037, 1.842], [8.959, 7.224, 5.348], [9.202, 8.204, 2.919], [2.413, 9.165, 7.845], [2.884, 4.654, 10.514], [1.631, 6.754, 3.269], [9.562, 4.655, 10.69], [10.103, 6.092, 2.057], [6.457, 1.119, 4.703], [5.956, 5.126, 1.03], [7.728, 10.106, 3.273], [9.511, 3.299, 3.03], [6.127, 7.917, 5.97], [2.935, 7.155, 10.009], [9.375, 0.962, 10.004], [9.565, 0.789, 4.699], [6.582, 1.282, 2.052], [7.415, 2.895, 0.298], [8.253, 9.565, 10.579], [0.62, 7.086, 6.098], [8.141, 8.065, 8.174], [4.03, 3.029, 2.537], [8.377, 2.916, 5.606], [3.8, 1.409, 7.451], [9.639, 0.912, 7.39], [6.962, 5.322, 6.289], [0.888, 7.353, 0.596], [4.544, 2.383, 10.75], [0.164, 2.575, 0.399], [5.563, 8.89, 8.459], [10.445, 8.246, 9.623], [7.8, 3.898, 8.745], [4.538, 5.739, 3.781], [5.102, 3.543, 5.61], [1.796, 2.365, 9.075], [4.712, 4.029, 8.469], [0.669, 10.636, 9.451], [3.591, 10.829, 9.496], [5.141, 10.353, 6.516], [1.262, 0.269, 6.335], [6.1, 6.237, 9.459], [2.452, 1.521, 0.719], [5.876, 8.281, 0.805], [0.398, 9.076, 4.2], [1.563, 4.365, 2.119], [1.001, 0.509, 2.708], [10.43, 9.676, 1.243], [6.314, 1.782, 7.297], [7.086, 6.461, 3.436], [3.944, 0.275, 4.172], [5.951, 0.237, 10.426], [2.995, 8.624, 5.22], [2.053, 9.787, 0.605], [3.628, 7.169, 1.712], [7.471, 10.566, 8.099], [9.81, 5.098, 7.34], [8.154, 6.854, 0.016], [0.201, 2.914, 6.396], [3.818, 6.539, 7.316]]}}, "run_times": ["melt and quench on the learned potential PET-MAD-S 1.6 (with VASP's single points, to correct its pressure), 6 runs (99 to 101 atoms): 4,945 to 6,942 s each on 4 vCPUs (AMD EPYC).", "r²SCAN+rVV10 relaxation in VASP, 6 runs (99 to 101 atoms): 464 to 2,677 s each on 16 vCPUs (AMD EPYC, Intel Xeon).", "r²SCAN response to a field in VASP, 4 runs (99 to 101 atoms): 1,225 to 2,979 s each on 16 vCPUs (AMD EPYC, Intel Xeon).", "r²SCAN+rVV10 force constants in VASP, 4 runs (99 to 101 atoms): 698 to 1,375 s each on 16 vCPUs (AMD EPYC, Intel Xeon).", "r²SCAN+rVV10 elastic constants in VASP, 6 runs (99 to 101 atoms): 1,006 to 2,261 s each on 16 vCPUs (AMD EPYC, Intel Xeon).", "HSE06 levels in VASP, 4 runs (99 to 101 atoms): 213 to 366 s each on 16 vCPUs (AMD EPYC, Intel Xeon).", "r²SCAN optical spectrum in VASP, 4 runs (99 to 101 atoms): 572 to 962 s each on 16 vCPUs (AMD EPYC, Intel Xeon).", "r²SCAN response to a field in VASP (again, by damped steps, as the Born charges had missed their sum rule) (101 atoms): 3,316 s on 16 vCPUs (AMD EPYC)."]}